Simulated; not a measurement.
{"series": "Responses to fields and strains: GaN with 8 Mg on cation sites and 4 X on cation sites, in a cell of 48 formula units, stress-free", "what_changes": "the element X", "about": "These values are gathered from the members' own records, and the series may have further members that aren't given here. A pair of members is compared in the methods that have both. The methods disagree on it if two put it in opposite orders, each by more than any stated margin, and it's otherwise too close to tell if one is within that margin. Signs are counted likewise. A percentage is null where the mean size is within the margin. Agreement between methods doesn't show that they're right.", "quantities": [{"quantity": "the wurtzite phase's static permittivity along c", "methods_and_checks": ["DFT, for one domain at 0 K, from structures that the learned potential PET-MAD proposed. Each functional has its own relaxations. Against measurements, the static permittivity of stress-free cells in r²SCAN+rVV10 had errors of +0 to +1% (2 values) in GaN."], "members": [{"member": "Nb", "r²SCAN+rVV10": 11.77, "r²SCAN": 11.86, "PBEsol": 12.6, "LDA": 12.14, "HSE06": 11.56}, {"member": "Ta", "r²SCAN+rVV10": 11.29, "r²SCAN": 11.39, "PBEsol": 12.08, "LDA": 11.64, "HSE06": 11.1}], "agreement": {"margin": 0.05, "all methods": {"on_each_member's_sign": {"agree": 2, "disagree": 0}, "on_each_pair's_order": {"agree": 1, "disagree": 0}}, "r²SCAN against r²SCAN+rVV10": {"on_each_member's_sign": {"agree": 2, "disagree": 0}, "on_each_pair's_order": {"agree": 1, "disagree": 0}, "mean_difference": 0.095, "mean_absolute_difference_as_percent_of_the_mean_size": 0.8, "mean_absolute_difference_in_changes_between_members_as_percent_of_their_mean_size": 2.1}, "PBEsol against r²SCAN+rVV10": {"on_each_member's_sign": {"agree": 2, "disagree": 0}, "on_each_pair's_order": {"agree": 1, "disagree": 0}, "mean_difference": 0.81, "mean_absolute_difference_as_percent_of_the_mean_size": 7.0, "mean_absolute_difference_in_changes_between_members_as_percent_of_their_mean_size": 8.3}, "LDA against r²SCAN+rVV10": {"on_each_member's_sign": {"agree": 2, "disagree": 0}, "on_each_pair's_order": {"agree": 1, "disagree": 0}, "mean_difference": 0.36, "mean_absolute_difference_as_percent_of_the_mean_size": 3.1, "mean_absolute_difference_in_changes_between_members_as_percent_of_their_mean_size": 4.2}, "HSE06 against r²SCAN+rVV10": {"on_each_member's_sign": {"agree": 2, "disagree": 0}, "on_each_pair's_order": {"agree": 1, "disagree": 0}, "mean_difference": -0.2, "mean_absolute_difference_as_percent_of_the_mean_size": 1.7, "mean_absolute_difference_in_changes_between_members_as_percent_of_their_mean_size": 4.2}}}, {"quantity": "the wurtzite phase's e33, in C/m²", "methods_and_checks": ["DFT, for one domain at 0 K, from structures that the learned potential PET-MAD proposed. Each functional has its own relaxations. This quantity wasn't checked against measurements in GaN."], "members": [{"member": "Nb", "r²SCAN+rVV10": 1.08, "r²SCAN": 1.0, "PBEsol": 1.06, "LDA": 1.15, "HSE06": 1.02}, {"member": "Ta", "r²SCAN+rVV10": 1.06, "r²SCAN": 0.99, "PBEsol": 1.04, "LDA": 1.12, "HSE06": 1.01}], "agreement": {"margin": 0.015, "all methods": {"on_each_member's_sign": {"agree": 2, "disagree": 0}, "on_each_pair's_order": {"agree": 0, "disagree": 0, "too_close_to_tell": 1}}, "r²SCAN against r²SCAN+rVV10": {"on_each_member's_sign": {"agree": 2, "disagree": 0}, "on_each_pair's_order": {"agree": 0, "disagree": 0, "too_close_to_tell": 1}, "mean_difference": -0.075, "mean_absolute_difference_as_percent_of_the_mean_size": 7.0, "mean_absolute_difference_in_changes_between_members_as_percent_of_their_mean_size": 50.0}, "PBEsol against r²SCAN+rVV10": {"on_each_member's_sign": {"agree": 2, "disagree": 0}, "on_each_pair's_order": {"agree": 1, "disagree": 0}, "mean_difference": -0.02, "mean_absolute_difference_as_percent_of_the_mean_size": 1.9, "mean_absolute_difference_in_changes_between_members_as_percent_of_their_mean_size": 0.0}, "LDA against r²SCAN+rVV10": {"on_each_member's_sign": {"agree": 2, "disagree": 0}, "on_each_pair's_order": {"agree": 1, "disagree": 0}, "mean_difference": 0.065, "mean_absolute_difference_as_percent_of_the_mean_size": 6.1, "mean_absolute_difference_in_changes_between_members_as_percent_of_their_mean_size": 50.0}, "HSE06 against r²SCAN+rVV10": {"on_each_member's_sign": {"agree": 2, "disagree": 0}, "on_each_pair's_order": {"agree": 0, "disagree": 0, "too_close_to_tell": 1}, "mean_difference": -0.055, "mean_absolute_difference_as_percent_of_the_mean_size": 5.1, "mean_absolute_difference_in_changes_between_members_as_percent_of_their_mean_size": 50.0}}}, {"quantity": "the wurtzite phase's d33 with its plane clamped, in pm/V", "methods_and_checks": ["DFT, for one domain at 0 K, from structures that the learned potential PET-MAD proposed. Each functional has its own relaxations. This quantity wasn't checked against measurements in GaN."], "members": [{"member": "Nb", "r²SCAN+rVV10": 3.48, "r²SCAN": 3.27, "PBEsol": 3.64, "LDA": 3.71, "HSE06": 3.28}, {"member": "Ta", "r²SCAN+rVV10": 3.41, "r²SCAN": 3.19, "PBEsol": 3.55, "LDA": 3.6, "HSE06": 3.26}], "agreement": {"margin": 0.05, "all methods": {"on_each_member's_sign": {"agree": 2, "disagree": 0}, "on_each_pair's_order": {"agree": 0, "disagree": 0, "too_close_to_tell": 1}}, "r²SCAN against r²SCAN+rVV10": {"on_each_member's_sign": {"agree": 2, "disagree": 0}, "on_each_pair's_order": {"agree": 1, "disagree": 0}, "mean_difference": -0.215, "mean_absolute_difference_as_percent_of_the_mean_size": 6.2, "mean_absolute_difference_in_changes_between_members_as_percent_of_their_mean_size": 14.3}, "PBEsol against r²SCAN+rVV10": {"on_each_member's_sign": {"agree": 2, "disagree": 0}, "on_each_pair's_order": {"agree": 1, "disagree": 0}, "mean_difference": 0.15, "mean_absolute_difference_as_percent_of_the_mean_size": 4.4, "mean_absolute_difference_in_changes_between_members_as_percent_of_their_mean_size": 28.6}, "LDA against r²SCAN+rVV10": {"on_each_member's_sign": {"agree": 2, "disagree": 0}, "on_each_pair's_order": {"agree": 1, "disagree": 0}, "mean_difference": 0.21, "mean_absolute_difference_as_percent_of_the_mean_size": 6.1, "mean_absolute_difference_in_changes_between_members_as_percent_of_their_mean_size": 57.1}, "HSE06 against r²SCAN+rVV10": {"on_each_member's_sign": {"agree": 2, "disagree": 0}, "on_each_pair's_order": {"agree": 0, "disagree": 0, "too_close_to_tell": 1}, "mean_difference": -0.175, "mean_absolute_difference_as_percent_of_the_mean_size": 5.1, "mean_absolute_difference_in_changes_between_members_as_percent_of_their_mean_size": 71.4}}}, {"quantity": "the wurtzite phase's thickness coupling kt², in %", "methods_and_checks": ["DFT, for one domain at 0 K, from structures that the learned potential PET-MAD proposed. Each functional has its own relaxations. This quantity wasn't checked against measurements in GaN."], "members": [{"member": "Nb", "r²SCAN+rVV10": 3.5, "r²SCAN": 3.0, "PBEsol": 3.3, "LDA": 3.8, "HSE06": 3.1}, {"member": "Ta", "r²SCAN+rVV10": 3.5, "r²SCAN": 3.0, "PBEsol": 3.3, "LDA": 3.8, "HSE06": 3.3}], "agreement": {"margin": 0.15, "all methods": {"on_each_member's_sign": {"agree": 2, "disagree": 0}, "on_each_pair's_order": {"agree": 0, "disagree": 0, "too_close_to_tell": 1}}, "r²SCAN against r²SCAN+rVV10": {"on_each_member's_sign": {"agree": 2, "disagree": 0}, "on_each_pair's_order": {"agree": 0, "disagree": 0, "too_close_to_tell": 1}, "mean_difference": -0.5, "mean_absolute_difference_as_percent_of_the_mean_size": 14.3, "mean_absolute_difference_in_changes_between_members_as_percent_of_their_mean_size": null}, "PBEsol against r²SCAN+rVV10": {"on_each_member's_sign": {"agree": 2, "disagree": 0}, "on_each_pair's_order": {"agree": 0, "disagree": 0, "too_close_to_tell": 1}, "mean_difference": -0.2, "mean_absolute_difference_as_percent_of_the_mean_size": 5.7, "mean_absolute_difference_in_changes_between_members_as_percent_of_their_mean_size": null}, "LDA against r²SCAN+rVV10": {"on_each_member's_sign": {"agree": 2, "disagree": 0}, "on_each_pair's_order": {"agree": 0, "disagree": 0, "too_close_to_tell": 1}, "mean_difference": 0.3, "mean_absolute_difference_as_percent_of_the_mean_size": 8.6, "mean_absolute_difference_in_changes_between_members_as_percent_of_their_mean_size": null}, "HSE06 against r²SCAN+rVV10": {"on_each_member's_sign": {"agree": 2, "disagree": 0}, "on_each_pair's_order": {"agree": 0, "disagree": 0, "too_close_to_tell": 1}, "mean_difference": -0.3, "mean_absolute_difference_as_percent_of_the_mean_size": 8.6, "mean_absolute_difference_in_changes_between_members_as_percent_of_their_mean_size": null}}}, {"quantity": "the wurtzite phase's C33, in GPa", "methods_and_checks": ["DFT, for one domain at 0 K, from structures that the learned potential PET-MAD proposed. Each functional has its own relaxations. Against measurements, the stiffness of stress-free cells in r²SCAN+rVV10 had errors of −2 to +5% (5 values) in GaN."], "members": [{"member": "Nb", "r²SCAN+rVV10": 310.0, "r²SCAN": 308.0, "PBEsol": 291.0, "LDA": 310.0, "HSE06": 309.0}, {"member": "Ta", "r²SCAN+rVV10": 312.0, "r²SCAN": 309.0, "PBEsol": 293.0, "LDA": 312.0, "HSE06": 310.0}], "agreement": {"margin": 1.5, "all methods": {"on_each_member's_sign": {"agree": 2, "disagree": 0}, "on_each_pair's_order": {"agree": 0, "disagree": 0, "too_close_to_tell": 1}}, "r²SCAN against r²SCAN+rVV10": {"on_each_member's_sign": {"agree": 2, "disagree": 0}, "on_each_pair's_order": {"agree": 0, "disagree": 0, "too_close_to_tell": 1}, "mean_difference": -2.5, "mean_absolute_difference_as_percent_of_the_mean_size": 0.8, "mean_absolute_difference_in_changes_between_members_as_percent_of_their_mean_size": 50.0}, "PBEsol against r²SCAN+rVV10": {"on_each_member's_sign": {"agree": 2, "disagree": 0}, "on_each_pair's_order": {"agree": 1, "disagree": 0}, "mean_difference": -19.0, "mean_absolute_difference_as_percent_of_the_mean_size": 6.1, "mean_absolute_difference_in_changes_between_members_as_percent_of_their_mean_size": 0.0}, "LDA against r²SCAN+rVV10": {"on_each_member's_sign": {"agree": 2, "disagree": 0}, "on_each_pair's_order": {"agree": 1, "disagree": 0}, "mean_difference": 0.0, "mean_absolute_difference_as_percent_of_the_mean_size": 0.0, "mean_absolute_difference_in_changes_between_members_as_percent_of_their_mean_size": 0.0}, "HSE06 against r²SCAN+rVV10": {"on_each_member's_sign": {"agree": 2, "disagree": 0}, "on_each_pair's_order": {"agree": 0, "disagree": 0, "too_close_to_tell": 1}, "mean_difference": -1.5, "mean_absolute_difference_as_percent_of_the_mean_size": 0.5, "mean_absolute_difference_in_changes_between_members_as_percent_of_their_mean_size": 50.0}}}]}